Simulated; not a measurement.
{"material": "amorphous SiO₂/largely crystalline HfO₂ with an oxide layer of 75% Sr and 25% In", "family": "dipole layers between amorphous silica and largely crystalline hafnia", "design": {"dopant": "Sr", "codopant": "In", "share": 25}, "added_cations_1e14_per_cm2": {"In": 1.81, "Sr": 5.44}, "method": "Learned potentials made this structure. NEP89 quenched the two films, and PET-MAD relaxed them, and then, with every mass set to 25 u, melted the middle of the stack at 5000 K, held it at 3200 K for 4.5 ps, cooled it to 1400 K in 9 ps and then to 100 K, and relaxed it. r²SCAN at 500 eV (PAW, Γ point, dipole correction) then relaxed it for up to 12 steps, towards 0.12 eV/Å. Atoms tagged 0 stayed where the potentials put them, and those tagged 2 moved as one body. The undoped stacks' and crystalline oxides' values were calculated beforehand in the DFT code, with the same PAW files. A threshold shift is the vacuum step of a blank, which is the same stack with a layer of HfO₂, less this stack's.", "check_against_measurements": "This method missed its check: for six elements, differences between mean shifts were 0.32 V off, where 0.25 was allowed and predicting no change gives 0.44. That supports a large change's direction, and not its size. The other quantities are unchecked. No measured shift was compared for In. Measured with Sr alone, in other stacks: the most negative of five caps of unknown dose (Kirsch et al., Applied Physics Letters, 2008), whose shifts were 0.25 to 0.6 V in size (Sivasubramani et al., VLSI Symposium 2007).", "limits": "There is no silicon channel, gate metal or fixed charge, and the layer was put at the interface by hand. The potentials have no explicit long-range electrostatics. PET-MAD's energies favour large dipoles more than r²SCAN's do, so it probably exaggerates differences between layers. The slab's free faces can set its gap. The melt's height is fixed by an assumed volume for each oxide, which the added thickness mostly repeats.", "note": "This is one small glass. Its step scatters from glass to glass by 0.6 to 1.2 V, depending on the layer, so only the mean of many is a prediction. A state's shares are as the DFT code divides it among the atoms, and another division would give other shares.", "zero_of_the_shifts": "The blank only adds HfO₂ to HfO₂, which should shift nothing, yet its vacuum step lies 0.26 ± 0.05 V from that of the stack with no layer, for an unknown cause. So the zero of these shifts is unsure by about that much, and those from the blank were mostly more negative than the measured ones.", "threshold_shift_of_all_cells_V": {"mean": -1.067, "standard_error": 0.08, "cells": 127, "mean_from_the_stack_with_no_layer": -0.805}, "r2SCAN": {"vacuum_step_hafnia_less_silica_eV": 0.007, "slab_gap_eV": 3.172, "highest_filled_state_shares": {"O": 0.95, "Si": 0.0, "Hf": 0.05, "In": 0.0, "Sr": 0.0}, "lowest_empty_state_shares": {"O": 0.62, "Si": 0.09, "Hf": 0.01, "In": 0.24, "Sr": 0.04}, "threshold_shift_V": -1.951, "largest_force_left_eV_per_angstrom": 0.11, "dopants": {"In": {"effective_coordination_number": 4.23, "oxygen_bond_angstrom": 2.039, "share_of_its_oxygens_on_Si": 0.56, "share_of_its_oxygens_on_Hf": 0.56}, "Sr": {"effective_coordination_number": 5.81, "oxygen_bond_angstrom": 2.558, "share_of_its_oxygens_on_Si": 0.52, "share_of_its_oxygens_on_Hf": 0.67}}, "Si_O_Si_bridges": 41, "oxygens_on_one_Si": 14, "O_O_bonds": 0}, "structure_from_the_learned_potentials": {"cell_angstrom": [10.5, 10.5, 29.0], "elements": "O O O O O Si Si O Si Si Si Si O O O O O O Si O O O Si O Si Si O Si Si O O O O O O Si O O O O Si O O O O Si Si Si O O O Si Si Si O O O O O O O Si O O O Si O O Si Si O O Hf Hf O Hf Hf O Hf O O O O O Hf O O O O Hf O O Hf Hf Hf Hf Hf O Hf O O Hf Hf O O O O O O O O Hf O O Hf O Hf O O O O O Hf O O Hf O O O O O Hf O O O O Hf O Hf O O O Hf O In Sr O O O Sr O O O Sr Sr Sr O In O O Sr", "tags": "11100010101011010011110001001100010111001110101101010011110111000111000021212112221112111112212111112221211122222222222121111112212221112112122211111111111111111", "positions_angstrom": [[7.747, 0.661, 9.814], [1.536, 10.218, 10.682], [2.437, 7.055, 15.721], [3.056, 2.138, 5.198], [9.836, 2.84, 7.491], [6.588, 8.017, 8.448], [9.314, 8.083, 11.582], [6.633, 6.939, 7.244], [2.385, 9.177, 9.818], [5.746, 5.693, 6.756], [5.349, 3.741, 11.311], [9.728, 3.36, 5.937], [9.345, 9.077, 10.304], [3.793, 8.996, 13.646], [7.892, 8.933, 8.293], [5.323, 7.391, 12.268], [4.562, 0.267, 6.366], [6.863, 2.815, 7.431], [6.471, 6.731, 11.327], [2.157, 2.096, 11.395], [6.14, 2.704, 12.267], [6.375, 7.302, 9.85], [1.737, 2.535, 6.032], [1.404, 1.349, 7.108], [3.181, 6.99, 6.611], [1.321, 6.022, 11.871], [0.522, 5.616, 8.44], [4.098, 9.515, 7.232], [1.801, 0.846, 17.992], [7.928, 0.776, 13.282], [2.936, 9.624, 8.384], [5.341, 8.984, 8.121], [10.031, 4.957, 6.062], [10.342, 0.984, 12.22], [1.696, 6.51, 6.21], [0.925, 1.15, 11.011], [3.547, 8.696, 10.848], [0.209, 5.652, 14.593], [3.284, 7.019, 8.246], [5.412, 4.876, 8.117], [4.442, 8.834, 12.198], [0.326, 1.755, 9.645], [6.22, 5.131, 11.363], [1.871, 3.975, 6.801], [3.843, 4.008, 11.855], [6.883, 3.196, 5.836], [1.282, 6.909, 14.6], [2.398, 3.369, 12.346], [3.531, 8.483, 6.11], [2.123, 6.638, 13.144], [0.426, 2.668, 5.076], [1.815, 6.598, 9.079], [5.512, 3.273, 8.231], [0.095, 1.511, 8.064], [10.472, 6.935, 11.649], [7.955, 7.162, 11.864], [1.258, 8.068, 9.41], [9.447, 2.916, 15.84], [6.562, 4.777, 5.707], [5.551, 10.0, 12.102], [9.254, 9.099, 12.858], [8.659, 10.045, 9.132], [9.449, 0.382, 7.966], [4.343, 6.039, 6.031], [8.344, 2.953, 5.229], [9.452, 0.165, 13.349], [5.431, 2.996, 9.839], [2.225, 6.002, 10.513], [0.892, 5.282, 6.902], [4.426, 1.811, 5.989], [4.299, 2.592, 7.412], [5.72, 2.302, 5.141], [7.415, 1.843, 23.494], [0.369, 3.328, 19.712], [2.162, 0.699, 23.913], [10.481, 4.53, 16.253], [3.914, 1.85, 23.493], [5.629, 3.924, 20.188], [8.996, 6.095, 18.673], [2.159, 5.953, 23.921], [0.412, 3.103, 21.914], [9.162, 8.392, 23.862], [7.162, 5.133, 15.13], [1.943, 4.343, 16.374], [3.835, 3.029, 19.789], [5.667, 0.699, 23.916], [6.54, 2.282, 16.334], [4.08, 7.863, 18.598], [4.157, 1.106, 15.722], [5.809, 7.694, 17.494], [9.072, 9.849, 20.231], [0.41, 5.628, 22.106], [3.91, 7.103, 23.491], [4.011, 9.582, 19.539], [9.163, 9.76, 22.384], [5.197, 1.274, 17.498], [7.48, 3.189, 19.688], [6.906, 1.432, 18.979], [7.477, 9.955, 19.073], [9.111, 4.438, 20.273], [9.16, 5.951, 23.924], [0.412, 1.846, 23.494], [5.664, 9.764, 22.388], [5.855, 9.589, 20.295], [5.662, 5.955, 23.92], [2.166, 9.689, 20.28], [4.406, 1.191, 19.486], [0.42, 8.235, 14.621], [7.415, 0.378, 22.096], [5.662, 3.141, 23.868], [9.163, 3.138, 23.876], [2.161, 9.766, 22.384], [2.159, 8.394, 23.857], [0.411, 8.354, 21.904], [7.413, 7.1, 23.493], [0.411, 0.381, 22.098], [9.162, 4.51, 22.401], [7.422, 3.1, 21.915], [5.658, 8.395, 23.863], [6.204, 8.038, 15.581], [3.913, 8.355, 21.905], [0.191, 4.683, 18.287], [3.148, 2.932, 15.662], [4.643, 4.045, 15.096], [1.865, 1.956, 19.183], [9.676, 1.125, 16.841], [0.125, 7.149, 19.027], [7.417, 8.35, 21.906], [3.911, 5.627, 22.108], [8.308, 10.312, 17.24], [3.916, 0.381, 22.1], [5.662, 4.515, 22.398], [2.164, 3.14, 23.868], [4.234, 3.15, 17.72], [9.516, 2.211, 18.704], [1.441, 1.601, 16.582], [0.41, 7.102, 23.49], [7.455, 4.535, 18.21], [6.113, 4.306, 16.542], [9.161, 0.694, 23.914], [9.275, 6.107, 16.768], [7.414, 5.627, 22.107], [2.159, 4.513, 22.397], [3.914, 3.103, 21.911], [0.341, 8.994, 19.711], [5.893, 10.24, 14.682], [1.156, 4.422, 12.129], [3.098, 10.418, 17.781], [5.68, 9.802, 17.717], [2.508, 6.093, 18.056], [7.545, 7.681, 18.548], [9.987, 0.338, 14.848], [2.235, 4.3, 20.176], [8.56, 7.287, 14.873], [4.492, 6.44, 14.523], [7.819, 3.163, 14.06], [0.485, 10.369, 18.012], [6.796, 0.934, 11.488], [5.028, 5.918, 17.092], [2.376, 2.838, 13.844], [2.116, 9.798, 15.301]]}, "structure_after_r2SCAN": {"cell_angstrom": [10.5, 10.5, 29.0], "elements": "O O O O O Si Si O Si Si Si Si O O O O O O Si O O O Si O Si Si O Si Si O O O O O O Si O O O O Si O O O O Si Si Si O O O Si Si Si O O O O O O O Si O O O Si O O Si Si O O Hf Hf O Hf Hf O Hf O O O O O Hf O O O O Hf O O Hf Hf Hf Hf Hf O Hf O O Hf Hf O O O O O O O O Hf O O Hf O Hf O O O O O Hf O O Hf O O O O O Hf O O O O Hf O Hf O O O Hf O In Sr O O O Sr O O O Sr Sr Sr O In O O Sr", "tags": "11100010101011010011110001001100010111001110101101010011110111000111000021212112221112111112212111112221211122222222222121111112212221112112122211111111111111111", "positions_angstrom": [[7.81, 0.654, 9.831], [1.618, 10.257, 10.68], [2.615, 7.195, 15.707], [3.056, 2.138, 5.198], [9.836, 2.84, 7.491], [6.588, 8.017, 8.448], [9.414, 8.1, 11.584], [6.633, 6.939, 7.244], [2.442, 9.179, 9.844], [5.746, 5.693, 6.756], [5.471, 3.756, 11.317], [9.728, 3.36, 5.937], [9.416, 9.054, 10.273], [3.948, 9.075, 13.642], [7.892, 8.933, 8.293], [5.415, 7.406, 12.269], [4.562, 0.267, 6.366], [6.863, 2.815, 7.431], [6.559, 6.747, 11.327], [2.235, 2.154, 11.369], [6.288, 2.744, 12.275], [6.403, 7.302, 9.846], [1.737, 2.535, 6.032], [1.404, 1.349, 7.108], [3.181, 6.99, 6.611], [1.438, 6.045, 11.914], [0.522, 5.616, 8.44], [4.098, 9.515, 7.232], [2.102, 0.967, 17.999], [8.073, 0.802, 13.329], [2.936, 9.624, 8.384], [5.341, 8.984, 8.121], [10.031, 4.957, 6.062], [10.429, 1.033, 12.194], [1.696, 6.51, 6.21], [1.012, 1.196, 10.994], [3.619, 8.708, 10.856], [0.418, 5.792, 14.578], [3.284, 7.019, 8.246], [5.412, 4.876, 8.117], [4.559, 8.859, 12.185], [0.381, 1.775, 9.627], [6.334, 5.147, 11.343], [1.871, 3.975, 6.801], [3.967, 4.031, 11.844], [6.883, 3.196, 5.836], [1.484, 7.046, 14.565], [2.541, 3.384, 12.364], [3.531, 8.483, 6.11], [2.305, 6.724, 13.106], [0.426, 2.668, 5.076], [1.828, 6.591, 9.096], [5.512, 3.273, 8.231], [0.095, 1.511, 8.064], [10.574, 6.948, 11.69], [8.046, 7.193, 11.835], [1.306, 8.066, 9.458], [9.746, 3.028, 15.834], [6.562, 4.777, 5.707], [5.688, 9.994, 12.02], [9.37, 9.144, 12.837], [8.687, 10.024, 9.136], [9.449, 0.382, 7.966], [4.343, 6.039, 6.031], [8.344, 2.953, 5.229], [9.608, 0.202, 13.364], [5.491, 3.006, 9.838], [2.261, 5.964, 10.502], [0.892, 5.282, 6.902], [4.426, 1.811, 5.989], [4.299, 2.592, 7.412], [5.72, 2.302, 5.141], [7.728, 2.002, 23.489], [0.684, 3.467, 19.719], [2.475, 0.859, 23.908], [10.762, 4.648, 16.243], [4.227, 2.009, 23.488], [5.936, 4.073, 20.174], [9.286, 6.22, 18.67], [2.472, 6.112, 23.916], [0.724, 3.262, 21.91], [9.475, 8.552, 23.858], [7.426, 5.242, 15.145], [2.232, 4.477, 16.32], [4.148, 3.171, 19.79], [5.979, 0.858, 23.912], [6.851, 2.427, 16.317], [4.353, 8.016, 18.596], [4.46, 1.236, 15.73], [6.075, 7.831, 17.517], [9.384, 9.999, 20.222], [0.722, 5.788, 22.101], [4.222, 7.262, 23.486], [4.305, 9.736, 19.55], [9.475, 9.92, 22.379], [5.524, 1.412, 17.503], [7.781, 3.325, 19.7], [7.224, 1.57, 18.974], [7.779, 10.069, 19.086], [9.416, 4.582, 20.263], [9.472, 6.11, 23.919], [0.724, 2.005, 23.489], [5.976, 9.923, 22.383], [6.157, 9.734, 20.289], [5.974, 6.114, 23.915], [2.46, 9.86, 20.277], [4.722, 1.338, 19.485], [0.634, 8.379, 14.541], [7.727, 0.537, 22.091], [5.974, 3.301, 23.863], [9.476, 3.297, 23.871], [2.474, 9.926, 22.38], [2.471, 8.553, 23.852], [0.724, 8.514, 21.899], [7.725, 7.259, 23.488], [0.724, 0.54, 22.093], [9.474, 4.669, 22.396], [7.734, 3.26, 21.91], [5.971, 8.555, 23.858], [6.422, 8.138, 15.585], [4.225, 8.514, 21.9], [0.492, 4.798, 18.27], [3.431, 3.037, 15.654], [4.911, 4.159, 15.083], [2.167, 2.096, 19.174], [9.961, 1.258, 16.876], [0.409, 7.28, 19.015], [7.729, 8.509, 21.902], [4.224, 5.787, 22.103], [8.616, 10.43, 17.254], [4.228, 0.54, 22.096], [5.975, 4.675, 22.393], [2.476, 3.3, 23.863], [4.56, 3.287, 17.71], [9.832, 2.337, 18.706], [1.735, 1.725, 16.587], [0.723, 7.261, 23.485], [7.739, 4.658, 18.207], [6.375, 4.444, 16.572], [9.473, 0.854, 23.909], [9.558, 6.222, 16.77], [7.726, 5.786, 22.102], [2.472, 4.673, 22.392], [4.226, 3.262, 21.906], [0.647, 9.118, 19.722], [6.048, 10.286, 14.664], [1.301, 4.453, 12.229], [3.406, 10.558, 17.789], [5.99, 9.936, 17.705], [2.753, 6.239, 18.071], [7.83, 7.798, 18.542], [10.206, 0.428, 14.826], [2.537, 4.445, 20.163], [8.778, 7.401, 14.924], [4.696, 6.545, 14.59], [8.017, 3.203, 14.13], [0.792, 10.48, 18.002], [6.948, 0.965, 11.547], [5.284, 6.056, 17.091], [2.628, 2.818, 13.845], [2.301, 9.936, 15.291]]}, "run_times": ["melt and quench of 2 cells with the learned potential PET-MAD, 64 runs (161 atoms): 3,834 to 8,552 s each on 4 vCPUs (AMD EPYC).", "r²SCAN relaxation, 128 runs (161 atoms): 103 to 1,333 s each on 16 vCPUs (AMD EPYC, Intel Xeon).", "HSE06 single point, 4 runs (161 atoms): 414 to 574 s each on 16 vCPUs (AMD EPYC)."]}